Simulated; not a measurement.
{"formula": "RbKAsCl6", "space_group": "P312", "property": "Bader charges", "method": {"name": "r²SCAN+rVV10, with Bader's analysis of the density", "program": "our DFT code", "known_error": "In our tests on over 100 crystals, our DFT code's and VASP's mean charges of an element differed by 0.01 e in the median, and by about 0.3 e at most, in perchlorates, where our DFT code's match a calculation with all the electrons."}, "notes": ["A Bader charge is not an oxidation state: in a salt it's usually smaller, and in an alloy it also counts how the atoms share the space.", "Our own script averages the atoms' charges, and gives any maximum of the density on a bond between two like atoms of a non-metal or metalloid to those atoms.", "The remaining notes are on the crystal's structure and ground state.", "r²SCAN+rVV10 can choose the wrong magnetic order, or give one to a crystal that really has none."], "caution": "The crystal's structure or ground state is in some doubt; see the notes after the results.", "values": {"mean_charges_e": {"Rb": 0.89, "K": 0.86, "As": 1.56, "Cl": -0.55}, "mean_basin_volumes_Å3": {"Rb": 29.3, "K": 21.2, "As": 11.8, "Cl": 34.1}}, "structure": {"cell": {"a": 7.353, "c": 6.29}, "sites": [["Rb", "1a", 0, 0, 0], ["K", "1d", "1/3", "2/3", 0.5], ["As", "1f", "2/3", "1/3", 0.5], ["Cl", "6l", 0.4041, 0.0685, 0.7206]], "relaxed_in": "r²SCAN+rVV10", "starting_structure": "a calculated one from the Alexandria database"}, "ground_state": {"method": "r²SCAN+rVV10", "program": "our DFT code", "energy_above_hull_meV_per_atom": 117, "magnetic_order": "antiferromagnetic", "kind_of_order_is_decided_in_this_method": false}, "notes_on_the_results": {"notes": ["The basins leave out 9% of the cell, where the density is under 0.001 electrons per bohr³.", "The remaining notes are on the crystal's structure and ground state.", "The magnetic order is undecided, since the lowest states are too close to rank with confidence.", "The gap depends on the order: in r²SCAN+rVV10 and on the same k-points, another state, with a net moment of 1.0 μB per formula unit, has a gap that is 0.29 eV narrower.", "In r²SCAN+rVV10, a gap as narrow as this crystal's is often half the real one, or less."]}, "run_times": {"this_property": ["Our DFT code, r²SCAN+rVV10 single point with Bader charges (18 atoms, 75 k-points, spin-polarised): 58 s on 16 vCPUs (Intel Xeon)."]}}